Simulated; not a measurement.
{"formula": "MnRhCuZn", "space_group": "I-4m2", "property": "magnetic ground state among collinear orders", "method": {"name": "r²SCAN", "program": "dft", "known_error": "On metals of V to Ni other than oxides and halides in our tests, it told rightly whether a magnet has a net moment or is an antiferromagnet in 82 of 96, made strong magnets' net moments 14% too large on average, and gave moments to 13 of 22 that have no magnetic order. Its competing phases and elements may have used any of our builds. Put on one zero, their energies agreed within 0.13 meV per atom in nine of ten, but about one magnetic run in fifty ended in another state."}, "notes": ["The moments are spins alone, and a site's is that within a sphere whose radius is about 0.4 of its atom's shortest bond.", "Plain r²SCAN's moments in the antiferromagnetic metals that we tested were about right where the measured ones are large, but 1 to 2 μB too high where those are about 2 μB or less. Plain r²SCAN also gives moments, small or large, to many metals that have no magnetic order."], "caution": "Some of these results are doubtful; see the notes after them.", "structure": {"cell": {"a": 3.873, "c": 7.012}, "sites": [["Mn", "2a", 0, 0, 0], ["Rh", "2c", 0, 0.5, 0.25], ["Cu", "2d", 0, 0.5, 0.75], ["Zn", "2b", 0, 0, 0.5]], "relaxed_in": "r²SCAN", "starting_structure": "a calculated one from the Open Quantum Materials Database"}, "values": {"magnetic_order": "antiferromagnetic", "kind_of_order_is_decided_in_this_method": true, "net_moment_μB_per_formula_unit": 0.0, "site_moments_μB": {"Mn": [3.83, -3.83], "Zn": [0.04, -0.04]}, "list_of_orders_from_another_structure_or_filling": [{"order": "the ground state's order (spins opposed in 2/3 of the Mn–Mn pairs at 4.22 Å and none at 5.97 Å)", "energy_meV_per_magnetic_atom": -48}, {"order": "spins opposed in 2/3 of the Mn–Mn pairs at 4.22 Å and 1/3 at 5.97 Å", "energy_meV_per_magnetic_atom": -29}, {"order": "spins opposed in half of the Mn–Mn pairs at 4.22 Å and all at 5.97 Å", "energy_meV_per_magnetic_atom": -15.4}, {"order": "parallel spins", "energy_meV_per_magnetic_atom": 0}]}, "ground_state": {"method": "r²SCAN", "program": "dft", "energy_above_hull_meV_per_atom": 12}, "notes_on_the_results": {"notes": ["By their coarse meshes of k-points, the list's energies can be several meV off.", "The runs in the list of orders had another structure, spin state or filling of the orbitals than the ground state, so their energies don't measure the coupling of its spins.", "The crystal's relaxation began in space group F-43m with 4 atoms in the primitive cell, and didn't keep that symmetry.", "Spins are parallel out to 3.87 Å, and opposed in all of the Mn–Mn pairs at 4.45 Å and in none at 5.48 Å. The spins form alternating (001) layers, 3.5 Å apart. In the usual cubic axes of the undistorted crystal, they are (100) layers.", "This is the lowest state found from five collinear starts. The list's distances and energies, per Mn, are from rougher runs with fewer k-points, on the structure to which parallel spins first relaxed. With the two compared states relaxed and with the full k-points, this state lies 166 meV per Mn below parallel spins.", "This order ends lower than in the list, after a relaxation that strains the crystal by up to 16.1%.", "Parallel spins gain 68 meV per Mn by a distortion that changes the crystal's symmetry, to which an opposed order led, and the comparison allows for that."]}}